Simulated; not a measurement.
{"formula": "TaVMn4", "space_group": "F-43m", "property": "orbital make-up of the electronic states", "method": {"name": "r²SCAN, with Löwdin's projections of the states", "program": "our DFT code", "known_error": "In our tests on 61 crystals, our DFT code and VASP agreed within 0.05 eV on a centre and 1 point on a share nine times in ten, but another choice of orbitals often changes a share by 10 to 60% of itself, and typically moves a centre by 0.1 eV, or by 0.3 for an early metal's d and 0.7 for a metal's p."}, "notes": ["Our DFT code projects the states on free atoms' orbitals, made orthogonal by Löwdin's method, and our own script averages over energy, so counts and shares are approximate.", "A shell's centre is the mean energy of the middle 80% of its filled states, over all its element's atoms, and its marks are the means around their 10% and 90% points. Its count includes its share of the bonds, so a formally empty shell has one too.", "Energies are from the Fermi level, and states are counted down to −12 eV, or −17 for Ta 5d and V 3d. A shell may have gaps between its marks, so its centre is a mean and needn't be a level. Weight in a distant band can pull a mark far out, and the centre too.", "Densities of states are of both spins, and are converged to about 5%, except beside narrow peaks and in dips. Those at the Fermi level are averaged over about 0.1 eV, so beside a steep edge they take in its tail.", "The rest of the states lies in shells that aren't named, such as most elements' outer s, or in no orbital, as between the atoms. Most metals' empty p shells aren't projected on, so their neighbours' counts and shares take in part of that weight.", "These states are calculated without spin–orbit coupling, which would split Ta 5d.", "The remaining notes are on the crystal's structure and ground state.", "r²SCAN can give a metal moments that are too large, or that the real one lacks, and can choose the wrong order."], "caution": "The crystal's structure or ground state is in some doubt; see the notes after the results.", "structure": {"cell": {"a": 6.872}, "sites": [["Ta", "4a", 0, 0, 0], ["V", "4c", 0.25, 0.25, 0.25], ["Mn", "16e", 0.624, 0.624, 0.624]], "relaxed_in": "r²SCAN", "starting_structure": "a calculated one from the Alexandria database"}, "values": {"filled_shells": {"Ta 5d": {"electrons_per_atom": 4.2, "centre_eV": -2.31, "lower_mark_eV": -4.4, "upper_mark_eV": -0.7}, "V 3d": {"electrons_per_atom": 3.8, "centre_eV": -1.73, "lower_mark_eV": -3.8, "upper_mark_eV": -0.4}, "Mn 3d": {"electrons_per_atom": 5.8, "centre_eV": -2.46, "lower_mark_eV": -4.3, "upper_mark_eV": -0.8}}, "states_at_the_fermi_level_per_eV_per_atom": 0.66, "mean_states_per_eV_per_atom_in_ranges_from_the_fermi_level": {"−1.5 to 0 eV": 1.12, "−0.3 to 0 eV": 0.72, "0 to 0.3 eV": 0.88, "0 to 1.5 eV": 1.09}, "shares_at_the_fermi_level_percent": {"Mn 3d": 54, "V 3d": 22, "Ta 5d": 13, "the rest": 11}, "states_at_the_fermi_level_per_eV_per_atom_of_its_element": {"Ta 5d": 0.52, "V 3d": 0.87, "Mn 3d": 0.53}}, "ground_state": {"method": "r²SCAN", "program": "our DFT code", "energy_above_hull_meV_per_atom": 148, "magnetic_order": "antiferromagnetic"}, "notes_on_the_results": {"notes": ["Within 1.5 eV of the Fermi level the density of states, per eV and atom and averaged over about 0.1 eV, is highest (1.67) at −1.35 eV. Within 1.5 eV of the Fermi level it is lowest (0.66) at the Fermi level.", "The remaining notes are on the crystal's structure and ground state.", "In its magnetic order, a distortion strains the crystal by up to 0.3% and shifts atoms by up to 0.04 Å, which is averaged out in the structure that is given."]}, "run_times": {"this_property": ["Our DFT code, r²SCAN single point with density of states (12 atoms, 245 k-points, 1,960-point k-mesh for the density of states, spin-polarised): 41 s on 16 vCPUs (AMD EPYC)."]}}